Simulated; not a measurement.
{"formula": "Pd7Pt2Ga2", "space_group": "Imm2", "property": "Bader charges", "method": {"name": "r²SCAN, with Bader's analysis of the density", "program": "our DFT code", "known_error": "In our tests on over 100 crystals, our DFT code's and VASP's mean charges of an element differed by 0.01 e in the median, and by about 0.3 e at most, in perchlorates, where our DFT code's match a calculation with all the electrons."}, "notes": ["Sites are numbered by element in the order of the structure's list, and are given only where an element's atoms differ by 0.05 e or more.", "A Bader charge is not an oxidation state: in a salt it's usually smaller, and in an alloy it also counts how the atoms share the space.", "Our own script averages the atoms' charges, and gives any maximum of the density on a bond between two like atoms of a non-metal or metalloid to those atoms.", "Electrons between the atoms, as in an electride, count as an atom's unless the density has a maximum there.", "The values leave out spin–orbit coupling."], "structure": {"cell": {"a": 4.018, "b": 11.967, "c": 6.932}, "sites": [["Pd", "2a", 0, 0, 0], ["Pd", "4d", 0, 0.1534, 0.304], ["Pd", "4d", 0, 0.3401, 0.527], ["Pd", "4d", 0, 0.3405, 0.0821], ["Pt", "2a", 0, 0, 0.6032], ["Pt", "2b", 0, 0.5, 0.8048], ["Ga", "4d", 0, 0.1882, 0.8036]], "relaxed_in": "r²SCAN", "starting_structure": "a calculated one from the Alexandria database"}, "values": {"mean_charges_e": {"Pd": -0.13, "Pt": -0.28, "Ga": 0.74}, "charges_of_unlike_sites_e": {"Pd1": -0.09, "Pd2": -0.07, "Pd3": -0.19, "Pd4": -0.15, "Pt1": -0.35, "Pt2": -0.21}, "mean_basin_volumes_Å3": {"Pd": 15.6, "Pt": 17.7, "Ga": 11.1}}, "ground_state": {"method": "r²SCAN", "program": "our DFT code", "energy_above_hull_meV_per_atom": 32, "magnetic_order": "none"}, "run_times": {"this_property": ["Our DFT code, r²SCAN single point with Bader charges (11 atoms, 540 k-points): 66 s on 4 vCPUs (AMD EPYC)."]}}